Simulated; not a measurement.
{"formula": "Rb2PH", "space_group": "Pnma", "property": "relaxed structure and formation energy", "method": {"name": "r²SCAN+rVV10", "program": "dft"}, "notes": ["A learned potential took the relaxation's first steps, and DFT finished it. No distortion of lower symmetry was looked for, except any that an order of spins or orbitals brings, so the crystal may be unstable against one.", "The hull is built from a list of measured and predicted phases of these elements, in the same method. Most of those were relaxed by a learned potential and then loosely by DFT, which in a few left the potential's cell as it was.", "The formation energy leaves out zero-point energy, which matters with so much hydrogen.", "The formation energy is relative to bcc Rb, black P (measured enthalpies usually start from red P or else from white P, which lies higher) and H₂ molecules.", "Our list of phases has no other structure of this formula, so none was compared.", "The gap in r²SCAN+rVV10 is typically 20 to 30% too narrow, by our tests."], "structure": {"cell": {"a": 11.372, "b": 8.286, "c": 5.634}, "sites": [["Rb", "8d", 0.1239, -0.0013, 0.2343], ["P", "4c", 0.1255, 0.25, 0.7343], ["H", "4c", 0.2139, 0.25, 0.9178]], "relaxed_in": "r²SCAN+rVV10", "before_relaxation": {"source": "a guess, made by putting other elements into another crystal's structure, and relaxing or resizing it with learned potentials", "space_group": "Pnma", "cell": {"a": 11.342, "b": 8.304, "c": 5.679}, "sites": [["Rb", "8d", 0.1238, 0.0006, 0.2362], ["P", "4c", 0.1266, 0.25, 0.7378], ["H", "4c", 0.2185, 0.25, 0.9151]]}}, "values": {"formation_energy_eV_per_atom": -0.44, "energy_above_hull_meV_per_atom": 0, "cohesive_energy_eV_per_atom": 2.33, "band_gap_eV": 1.36, "gap_is_direct": false, "least_direct_gap_eV": 1.38, "density_g_per_cm3": 2.54, "volume_Å3_per_atom": 33.18, "magnetic_order": "none", "dimensions_of_bonding": 3, "is_polar": false, "nearest_neighbours_Å": {"P–H": 1.44, "Rb–H": 2.93}, "neighbours": {"Rb": "2 H at 2.93 and 2.95 Å (119° apart) and 4 P (2 at 3.50, 1 at 3.51 and 1 at 3.52 Å)", "P": "1 H at 1.44 Å and 8 Rb (4 at 3.50, 2 at 3.51 and 2 at 3.52 Å)", "H": "1 P at 1.44 Å and 4 Rb (2 at 2.93 and 2 at 2.95 Å)"}, "shortest_distances_of_other_pairs_Å": {"Rb–Rb": 3.86}, "lowest_mixture_of_other_formulas": [{"formula": "Rb5P4", "space_group": "C2/m", "share_of_atoms": 0.5, "formation_energy_eV_per_atom": -0.521, "structure_is_by_analogy": true}, {"formula": "RbH", "space_group": "Fm-3m", "share_of_atoms": 0.389, "formation_energy_eV_per_atom": -0.279, "structure_is_from": "the Materials Project"}, {"formula": "RbPH2", "space_group": "C2/c", "share_of_atoms": 0.111, "formation_energy_eV_per_atom": -0.359, "structure_is_from": "Alexandria"}], "energy_above_that_mixture_meV_per_atom": -31}, "notes_on_the_results": {"notes": ["The relaxed crystal is itself among the listed phases, one built by analogy with a form of Rb₂SbH.", "No moments survive from a start with parallel spins.", "The band gap is indirect, from the zone-boundary point k = (0, 0, 0.5) to Γ. The least direct gap lies at Γ. Here k is in the reciprocal axes of the conventional cell."], "on_the_method": {"known_error": "On compounds with a large volume per atom in our tests, it missed measured formation enthalpies by 0.06 eV per atom and volumes by 1.7% on average. Its competing phases and elements may have used any of our builds. Put on one zero, their energies agreed within 0.13 meV per atom in nine of ten, but about one magnetic run in fifty ended in another state."}}, "run_times": {"relaxation_and_ground_state": ["The learned potential PET-MAD, first guess at the structure, which DFT may not use (16 atoms): 15 s on 4 vCPUs (AMD EPYC).", "r²SCAN+rVV10 single point (16 atoms, 16 k-points, spin-polarised): 23 s on 4 vCPUs (Intel Xeon).", "r²SCAN+rVV10 single point (16 atoms, 80 k-points): 6 s on 16 vCPUs (Intel Xeon).", "r²SCAN+rVV10 relaxation (16 atoms, 16 k-points, 5 steps): 11 s on 16 vCPUs (Intel Xeon).", "r²SCAN+rVV10 single point with band energies (16 atoms, 16 k-points, bands at 43 k-points): 7 s on 16 vCPUs (AMD EPYC).", "r²SCAN+rVV10 single point with band energies (16 atoms, 16 k-points, bands at 9 k-points): 13 s on 4 vCPUs (Intel Xeon).", "Together these used 9.8 vCPU-minutes."]}}